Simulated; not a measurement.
{"formula": "AgAu5Zn2", "space_group": "Immm", "property": "band gap", "method": {"name": "HSE06, without phonons or spin–orbit coupling", "program": "dft", "known_error": "In our tests HSE06 closed several narrow gaps, of up to 0.3 eV, and an optical one of 0.75 eV. A zero can also be false where the real crystal has a lower symmetry."}, "caution": "The crystal's structure or ground state is in some doubt; see the notes after the results.", "values": {"band_gap_eV": 0.0, "band_gap_with_spin_orbit_eV": null}, "structure": {"cell": {"a": 2.977, "b": 8.424, "c": 10.778}, "sites": [["Ag", "2a", 0, 0, 0], ["Au", "2d", 0.5, 0, 0.5], ["Au", "8l", 0, 0.2411, 0.3681], ["Zn", "4j", 0.5, 0, 0.2541]], "relaxed_in": "r²SCAN", "starting_structure": "a calculated one from the Alexandria database"}, "ground_state": {"method": "r²SCAN", "program": "dft", "energy_above_hull_meV_per_atom": 50, "band_gap_eV": 0.0, "band_gap_with_spin_orbit_eV": 0.0, "magnetic_order": "none"}, "notes_on_the_results": {"notes": ["HSE06 with spin–orbit coupling wasn't run, since so plain a metal would have no gap with it either.", "The remaining notes are on the crystal's structure and ground state.", "Another structure of this formula, one from Alexandria in space group Pbam, lies 19 meV per atom below the crystal."]}, "run_times": {"this_property": ["HSE06 single point with band energies (8 atoms, 135 k-points, bands at 11 k-points): 27 s on 16 vCPUs (AMD EPYC)."]}}